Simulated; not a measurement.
{"formula": "Mg2Co3O8", "space_group": "P6_3mc", "property": "magnetic ground state among collinear orders", "method": {"name": "r²SCAN+U (U = 2.3 eV on Co)", "program": "dft", "known_error": "On oxides and halides with a U in our tests, it told rightly whether a magnet has a net moment or is an antiferromagnet in 158 of 184, missed measured ordered moments by 0.3 μB on average, and gave an order to 10 of 11 that really have none. Its competing phases and elements may have used one too. Put on one zero, their energies agreed within 0.13 meV per atom in nine of ten, but about one magnetic run in fifty ended in another state."}, "notes": ["The moments are spins alone, and a site's is that within a sphere whose radius is about 0.4 of its atom's shortest bond.", "A label such as O1 counts that element's sites, in the structure's order.", "In our tests on oxides, the gap in r²SCAN with a U missed measured ones by 0.5 eV on average, and was about as often too wide as too narrow."], "caution": "Some of these results are doubtful; see the notes after them.", "values": {"magnetic_order": "ferromagnetic", "kind_of_order_is_decided_in_this_method": false, "net_moment_μB_per_formula_unit": 3.0, "magnetisation_T": 0.27, "site_moments_μB": {"Co": 0.82, "O1": -0.2, "O2": -0.08, "O3": 0.17}, "list_of_orders": [{"order": "spins opposed in none of the Co–Co pairs at 2.78 Å, 2/3 at 2.87 Å and 1/3 at 4.89 Å", "energy_meV_per_magnetic_atom": 0.0}, {"order": "parallel spins", "energy_meV_per_magnetic_atom": 0}, {"order": "spins opposed in none of the Co–Co pairs at 2.78 Å, none at 2.87 Å and 1/4 at 4.89 Å", "energy_meV_per_magnetic_atom": 0.4}, {"order": "spins opposed in none of the Co–Co pairs at 2.78 Å, 2/3 at 2.87 Å and 5/6 at 4.89 Å", "energy_meV_per_magnetic_atom": 0.6}]}, "structure": {"cell": {"a": 5.648, "c": 9.236}, "sites": [["Mg", "2b", "1/3", "2/3", 0], ["Mg", "2b", "1/3", "2/3", 0.4033], ["Co", "6c", 0.1641, 0.8359, 0.6802], ["O", "2a", 0, 0, 0.0733], ["O", "2b", "1/3", "2/3", 0.788], ["O", "6c", 0.1575, 0.8425, 0.2788], ["O", "6c", 0.4813, 0.5187, 0.5655]], "relaxed_in": "r²SCAN+U (U = 2.3 eV on Co)", "starting_structure": "a calculated one from the Alexandria database"}, "ground_state": {"method": "r²SCAN+U", "program": "dft", "energy_above_hull_meV_per_atom": 79}, "notes_on_the_results": {"notes": ["By their coarse meshes of k-points, the list's energies can be several meV off.", "The lowest orders that were compared lie within 1 meV per magnetic atom of each other, so in this method the crystal would order only below about 10 K, if at all, unless other pairs of spins couple more strongly.", "The magnetic order is undecided, since the lowest states are too close to rank with confidence. One of them has opposed spins and no net moment, and the values are for another.", "This is the lowest state found from 20 collinear starts. The list's distances and energies, per Co, are from rougher runs with fewer k-points, on the structure relaxed from parallel spins. With the full k-points, and relaxed only where that promised a gain, the best other state lies within 0.1 meV per Co of it. The gap depends on the order: in r²SCAN+U and on the same k-points, another state, with opposed spins and no net moment, has a gap that is 0.23 eV wider. The list leaves out further states, from +0.8 up.", "The electrons with a U may settle in several states, and this is the lowest that a search found in this cell. A run that starts from free atoms' orbitals, with high parallel spins, ends instead in a metal with moments of 2.4 μB. That lies 241 meV per atom above the lowest state that a search of the orbitals finds, with both on a starting guess that a learned potential had relaxed and DFT hadn't."]}}